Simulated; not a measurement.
{"material": "amorphous SiO₂/largely crystalline HfO₂ with an oxide layer of 75% Dy and 25% Sn", "family": "dipole layers between amorphous silica and largely crystalline hafnia", "design": {"dopant": "Dy", "codopant": "Sn", "share": 25}, "added_cations_1e14_per_cm2": {"Dy": 5.44, "Sn": 1.81}, "method": "Learned potentials made this structure. NEP89 quenched the two films, and PET-MAD relaxed them, and then, with every mass set to 25 u, melted the middle of the stack at 5000 K, held it at 3200 K for 4.5 ps, cooled it to 1400 K in 9 ps and then to 100 K, and relaxed it. r²SCAN in our DFT code at 500 eV (PAW, Γ point, dipole correction) then relaxed it for up to 12 steps, towards 0.12 eV/Å. Atoms tagged 0 stayed where the potentials put them, and those tagged 2 moved as one body. The undoped stacks' and crystalline oxides' values were calculated beforehand in our DFT code, with the same PAW files. A threshold shift is the vacuum step of a blank, which is the same stack with a layer of HfO₂, less this stack's. The learned potential is poor for open 4f shells, so it melted Y in place of Dy, and only the DFT relaxation tells the two apart. There Dy is trivalent, with its 4f electrons held in the core, so their levels are left out of the gap.", "check_against_measurements": "This method missed its check: for six elements, differences between mean shifts were 0.32 V off, where 0.25 was allowed and predicting no change gives 0.44. That supports a large change's direction, and not its size. The other quantities are unchecked. Measured with Dy alone, in other stacks: about −0.25 V from a 1 nm cap, of which an unknown share reached the interface (Van Elshocht et al., Journal of Vacuum Science and Technology B 27, 209, 2009). No measured shift was compared for Sn.", "limits": "There is no silicon channel, gate metal or fixed charge, and the layer was put at the interface by hand. The potentials have no explicit long-range electrostatics. PET-MAD's energies favour large dipoles more than r²SCAN's do, so it probably exaggerates differences between layers. The slab's free faces can set its gap. The melt's height is fixed by an assumed volume for each oxide, which the added thickness mostly repeats.", "note": "This is one small glass. Its step scatters from glass to glass by 0.6 to 1.2 V, depending on the layer, so only the mean of many is a prediction. A state's shares are as our DFT code divides it among the atoms, and another division would give other shares.", "caution": "Some of these results are doubtful; see the notes after them.", "zero_of_the_shifts": "The blank only adds HfO₂ to HfO₂, which should shift nothing, yet its vacuum step lies 0.26 ± 0.05 V from that of the stack with no layer, for an unknown cause. So the zero of these shifts is unsure by about that much, and those from the blank were mostly more negative than the measured ones. This layer's mean shift is negative from the blank and positive from the stack with no layer, so the calculation doesn't show which way it moves a threshold.", "threshold_shift_of_all_cells_V": {"mean": -0.245, "standard_error": 0.073, "cells": 123, "mean_from_the_stack_with_no_layer": 0.01}, "r2SCAN": {"vacuum_step_hafnia_less_silica_eV": -0.857, "slab_gap_eV": 2.202, "highest_filled_state_shares": {"O": 0.96, "Si": 0.0, "Hf": 0.04, "Dy": 0.0, "Sn": 0.0}, "lowest_empty_state_shares": {"O": 0.55, "Si": 0.01, "Hf": 0.03, "Dy": 0.01, "Sn": 0.39}, "threshold_shift_V": -0.736, "largest_force_left_eV_per_angstrom": 0.974, "dopants": {"Dy": {"effective_coordination_number": 5.55, "oxygen_bond_angstrom": 2.259, "share_of_its_oxygens_on_Si": 0.27, "share_of_its_oxygens_on_Hf": 0.73}, "Sn": {"effective_coordination_number": 3.92, "oxygen_bond_angstrom": 1.988, "share_of_its_oxygens_on_Si": 0.5, "share_of_its_oxygens_on_Hf": 0.38}}, "Si_O_Si_bridges": 42, "oxygens_on_one_Si": 12, "O_O_bonds": 0}, "structure_from_the_learned_potentials": {"cell_angstrom": [10.5, 10.5, 29.0], "elements": "O O O Si O Si O Si O O O Si Si O Si O Si O O Si O O O Si Si O O O Si Si O Si O Si O Si O Si O Si O O Si O Si O O O O Si O O O O O O O O O O Si O Si O Si O O O O O Si O O O O O Hf O Hf Hf Hf Hf O O O O Hf O O Hf O O Hf O O Hf O O Hf O O O Hf O O O O Hf O Hf Hf O O O Hf O Hf O Hf O Hf O O Hf O O O O O O O O O O Hf Hf O Hf O Hf O O Hf O O O Dy Dy O O O Dy O O Sn Dy Sn O O O O O Dy Dy O", "tags": "000101100101110000010110110111000110101010011011010010101100001101010001111121112211212122222212221121112121221222111212111222212112112122122112111111111111111111111", "positions_angstrom": [[5.747, 2.725, 7.513], [1.735, 3.892, 5.544], [0.318, 4.396, 7.691], [6.287, 3.041, 8.987], [6.294, 5.914, 7.373], [4.369, 5.77, 12.591], [2.331, 3.758, 9.597], [0.259, 4.372, 6.064], [9.318, 0.576, 5.283], [5.969, 5.743, 12.173], [5.131, 6.697, 5.277], [8.241, 1.307, 10.526], [1.028, 4.651, 9.156], [3.688, 2.597, 11.83], [8.843, 1.992, 5.943], [10.344, 5.91, 5.66], [7.461, 5.685, 8.475], [9.013, 8.357, 5.923], [1.593, 8.544, 7.647], [6.312, 9.57, 11.122], [6.5, 4.325, 5.322], [5.742, 9.134, 9.631], [9.394, 3.474, 16.151], [5.953, 2.95, 5.924], [1.703, 7.806, 9.129], [6.744, 8.176, 11.848], [3.918, 0.04, 8.51], [10.388, 4.314, 10.263], [9.816, 5.862, 13.246], [4.342, 8.982, 8.855], [9.634, 3.344, 5.453], [9.035, 6.769, 6.125], [1.346, 0.962, 8.315], [3.599, 3.692, 10.648], [4.288, 4.777, 13.885], [6.416, 5.857, 5.744], [0.811, 8.228, 10.402], [2.049, 9.017, 6.164], [6.966, 1.728, 9.604], [10.226, 0.905, 8.346], [7.271, 6.407, 9.922], [4.352, 7.884, 7.616], [3.193, 3.701, 6.273], [1.55, 6.198, 8.991], [7.178, 6.648, 11.55], [0.735, 9.336, 5.307], [3.182, 8.266, 9.763], [3.682, 7.244, 12.788], [9.304, 1.963, 7.512], [7.133, 7.238, 16.437], [8.743, 6.346, 7.697], [9.842, 10.011, 7.619], [3.59, 0.241, 18.073], [4.4, 3.028, 5.359], [7.716, 10.408, 11.118], [3.531, 5.275, 6.754], [5.029, 3.583, 9.826], [3.554, 5.179, 11.31], [7.236, 1.981, 5.608], [2.794, 10.474, 6.272], [9.833, 9.723, 6.019], [7.792, 6.409, 5.169], [10.098, 3.334, 11.588], [8.602, 2.588, 11.46], [3.943, 6.858, 6.38], [9.659, 0.96, 9.824], [7.516, 4.09, 8.792], [1.468, 1.432, 15.143], [2.828, 7.73, 5.566], [3.059, 2.506, 7.395], [2.815, 0.906, 7.624], [8.977, 0.598, 16.212], [6.822, 1.004, 14.296], [8.851, 5.778, 18.889], [2.147, 2.9, 20.181], [3.741, 8.208, 18.201], [0.373, 5.63, 23.4], [0.646, 0.218, 17.817], [0.016, 1.856, 16.376], [0.302, 1.506, 19.722], [2.124, 8.294, 22.296], [7.372, 5.631, 23.4], [8.718, 7.592, 16.613], [9.202, 0.288, 19.652], [7.374, 6.883, 21.817], [6.316, 7.92, 15.251], [9.122, 8.294, 22.298], [5.643, 2.793, 20.179], [7.371, 4.159, 22.013], [5.619, 3.043, 22.302], [0.372, 9.409, 22.013], [9.121, 4.483, 23.828], [7.374, 0.378, 23.406], [7.37, 1.632, 21.825], [3.848, 2.832, 18.22], [0.372, 0.378, 23.407], [5.627, 9.731, 23.828], [2.122, 4.481, 23.83], [2.147, 4.139, 18.372], [2.041, 0.333, 20.097], [7.375, 9.412, 22.009], [5.728, 5.608, 19.63], [3.894, 6.71, 19.584], [7.268, 2.513, 17.983], [5.617, 1.675, 23.779], [5.425, 10.432, 16.366], [2.12, 6.923, 23.768], [9.3, 5.362, 16.706], [5.622, 6.926, 23.77], [3.871, 5.63, 23.398], [2.078, 9.407, 18.684], [3.869, 4.157, 22.01], [9.12, 9.73, 23.831], [9.124, 1.673, 23.779], [7.009, 1.254, 16.33], [3.797, 5.456, 17.856], [5.391, 9.525, 18.3], [2.12, 1.671, 23.781], [7.311, 6.864, 19.696], [5.62, 4.485, 23.824], [3.858, 1.542, 19.762], [2.162, 8.081, 20.226], [9.604, 5.94, 14.824], [2.12, 3.04, 22.305], [0.372, 6.882, 21.815], [3.872, 6.883, 21.815], [2.125, 9.728, 23.826], [7.118, 5.587, 16.656], [9.125, 6.924, 23.772], [7.253, 10.453, 18.074], [9.076, 7.97, 20.153], [0.372, 1.63, 21.823], [0.593, 5.447, 17.745], [0.545, 8.118, 18.213], [9.12, 3.043, 22.304], [0.251, 6.659, 19.501], [3.869, 1.632, 21.823], [5.625, 8.294, 22.296], [0.685, 6.652, 12.894], [3.874, 0.378, 23.406], [3.877, 9.41, 22.012], [9.113, 2.725, 20.238], [7.44, 1.44, 19.68], [0.372, 4.158, 22.013], [5.254, 10.277, 12.065], [5.588, 8.14, 20.17], [9.267, 9.452, 17.815], [2.166, 1.24, 13.006], [2.005, 9.661, 12.895], [0.723, 2.261, 11.833], [5.525, 0.313, 19.833], [5.513, 9.733, 14.189], [5.549, 2.784, 15.911], [4.049, 1.126, 14.222], [3.014, 5.62, 15.641], [5.728, 4.09, 17.994], [1.892, 7.952, 12.104], [6.606, 7.812, 17.926], [8.559, 6.385, 12.32], [9.967, 4.296, 12.868], [2.439, 3.769, 16.262], [0.654, 2.705, 18.118], [3.502, 1.708, 16.265], [5.418, 2.601, 13.635], [2.098, 5.617, 19.809]]}, "structure_after_r2SCAN": {"cell_angstrom": [10.5, 10.5, 29.0], "elements": "O O O Si O Si O Si O O O Si Si O Si O Si O O Si O O O Si Si O O O Si Si O Si O Si O Si O Si O Si O O Si O Si O O O O Si O O O O O O O O O O Si O Si O Si O O O O O Si O O O O O Hf O Hf Hf Hf Hf O O O O Hf O O Hf O O Hf O O Hf O O Hf O O O Hf O O O O Hf O Hf Hf O O O Hf O Hf O Hf O Hf O O Hf O O O O O O O O O O Hf Hf O Hf O Hf O O Hf O O O Dy Dy O O O Dy O O Sn Dy Sn O O O O O Dy Dy O", "tags": "000101100101110000010110110111000110101010011011010010101100001101010001111121112211212122222212221121112121221222111212111222212112112122122112111111111111111111111", "positions_angstrom": [[5.747, 2.725, 7.513], [1.735, 3.892, 5.544], [0.318, 4.396, 7.691], [6.27, 3.054, 8.976], [6.294, 5.914, 7.373], [4.424, 5.955, 12.362], [2.267, 3.871, 9.526], [0.259, 4.372, 6.064], [9.318, 0.576, 5.283], [6.019, 5.824, 12.12], [5.131, 6.697, 5.277], [8.188, 1.345, 10.494], [0.957, 4.759, 9.131], [3.499, 2.672, 11.706], [8.843, 1.992, 5.943], [10.344, 5.91, 5.66], [7.461, 5.685, 8.475], [9.013, 8.357, 5.923], [1.593, 8.544, 7.647], [6.264, 9.634, 11.108], [6.5, 4.325, 5.322], [5.775, 9.161, 9.594], [8.759, 3.576, 15.919], [5.953, 2.95, 5.924], [1.691, 7.9, 9.146], [6.719, 8.242, 11.807], [3.918, 0.04, 8.51], [10.276, 4.49, 10.206], [9.806, 5.945, 13.172], [4.365, 8.989, 8.84], [9.634, 3.344, 5.453], [9.035, 6.769, 6.125], [1.346, 0.962, 8.315], [3.531, 3.765, 10.539], [4.243, 4.896, 13.63], [6.416, 5.857, 5.744], [0.848, 8.452, 10.425], [2.049, 9.017, 6.164], [6.919, 1.71, 9.552], [10.226, 0.905, 8.346], [7.246, 6.461, 9.874], [4.352, 7.884, 7.616], [3.193, 3.701, 6.273], [1.444, 6.313, 9.053], [7.21, 6.752, 11.476], [0.735, 9.336, 5.307], [3.2, 8.277, 9.765], [3.74, 7.39, 12.616], [9.304, 1.963, 7.512], [6.367, 7.281, 16.211], [8.743, 6.346, 7.697], [9.842, 10.011, 7.619], [2.937, 0.401, 17.858], [4.4, 3.028, 5.359], [7.636, 10.518, 11.212], [3.531, 5.275, 6.754], [5.002, 3.601, 9.818], [3.603, 5.278, 11.156], [7.236, 1.981, 5.608], [2.794, 10.474, 6.272], [9.833, 9.723, 6.019], [7.792, 6.409, 5.169], [9.973, 3.467, 11.466], [8.5, 2.705, 11.341], [3.943, 6.858, 6.38], [9.592, 0.913, 9.809], [7.516, 4.09, 8.792], [0.918, 1.56, 14.822], [2.828, 7.73, 5.566], [3.059, 2.506, 7.395], [2.815, 0.906, 7.624], [8.324, 0.717, 15.961], [6.23, 1.034, 14.156], [8.141, 5.986, 18.592], [1.487, 3.149, 19.862], [3.077, 8.377, 17.958], [-0.28, 5.881, 23.131], [0.006, 0.318, 17.428], [-0.592, 1.933, 16.058], [-0.339, 1.733, 19.453], [1.471, 8.546, 22.026], [6.719, 5.882, 23.131], [7.946, 7.671, 16.188], [8.621, 0.455, 19.308], [6.72, 7.134, 21.548], [5.359, 7.821, 15.094], [8.469, 8.545, 22.029], [4.994, 3.011, 19.938], [6.717, 4.41, 21.743], [4.966, 3.294, 22.033], [-0.282, 9.66, 21.744], [8.468, 4.734, 23.558], [6.72, 0.629, 23.137], [6.717, 1.883, 21.556], [3.296, 3.012, 17.96], [-0.281, 0.628, 23.138], [4.974, 9.982, 23.559], [1.469, 4.732, 23.561], [1.547, 4.291, 18.049], [1.356, 0.54, 19.798], [6.722, 9.663, 21.74], [5.066, 5.856, 19.506], [3.308, 6.989, 19.426], [6.649, 2.581, 17.758], [4.964, 1.926, 23.51], [4.738, 10.616, 16.133], [1.467, 7.174, 23.499], [8.696, 5.484, 16.452], [4.969, 7.177, 23.501], [3.218, 5.882, 23.129], [1.396, 9.583, 18.408], [3.216, 4.408, 21.741], [8.467, 9.98, 23.562], [8.47, 1.924, 23.51], [6.403, 1.36, 16.132], [3.5, 5.633, 17.366], [4.731, 9.687, 18.082], [1.466, 1.922, 23.512], [6.7, 7.086, 19.466], [4.966, 4.736, 23.555], [3.204, 1.736, 19.517], [1.459, 8.27, 19.953], [9.435, 6.052, 14.712], [1.467, 3.291, 22.036], [-0.281, 7.133, 21.546], [3.219, 7.134, 21.546], [1.471, 9.98, 23.556], [6.403, 5.63, 16.392], [8.471, 7.175, 23.503], [6.619, 10.518, 17.803], [8.452, 8.183, 19.839], [-0.281, 1.882, 21.554], [-0.111, 5.479, 17.594], [-0.102, 8.22, 17.905], [8.467, 3.294, 22.035], [-0.366, 6.845, 19.257], [3.216, 1.883, 21.554], [4.972, 8.546, 22.027], [0.74, 6.68, 12.871], [3.221, 0.629, 23.137], [3.224, 9.662, 21.743], [8.477, 2.906, 19.928], [6.871, 1.519, 19.461], [-0.281, 4.408, 21.744], [5.076, 10.302, 11.919], [4.944, 8.408, 19.895], [8.627, 9.541, 17.505], [1.828, 1.245, 12.795], [2.299, 9.602, 13.124], [0.567, 2.352, 11.576], [4.896, 0.543, 19.546], [4.626, 9.722, 13.966], [4.851, 3.12, 15.609], [3.574, 1.274, 14.022], [3.765, 4.937, 15.553], [5.248, 4.195, 18.115], [1.895, 8.027, 12.081], [5.938, 7.931, 17.681], [8.639, 6.521, 12.16], [9.92, 4.368, 12.796], [2.078, 3.904, 15.837], [0.19, 2.786, 17.719], [2.927, 1.763, 16.047], [5.057, 2.561, 13.315], [1.634, 5.829, 19.372]]}, "notes_on_the_results": {"known_limit": "Where our DFT code holds a lanthanide's 4f shell in the core, it uses pslibrary's PAW files with an added f projector. That projector was set by agreement with VASP, so a repeat in VASP isn't wholly independent. "}, "run_times": ["melt and quench of 2 cells with the learned potential PET-MAD, 64 runs (165 atoms): 2,145 to 5,283 s each on 4 vCPUs (AMD EPYC, Intel Xeon).", "r²SCAN relaxation in our DFT code, 126 runs (165 atoms): 118 to 1,327 s each on 16 vCPUs (AMD EPYC, Intel Xeon).", "HSE06 single point in our DFT code, 4 runs (165 atoms): 868 to 1,175 s each on 16 vCPUs (AMD EPYC, Intel Xeon)."]}